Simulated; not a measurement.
{"material": "I4/mcm Ta₂Ni(101) on Cmcm ZrSi₂(021)", "family": "joints between two conductors", "design": {"substrate": "ZrSi2", "film": "Ta2Ni", "fit": 1}, "method": "One abrupt interface between two stoichiometric slabs in vacuum, at 0 K, with the film strained to the substrate. Indices are on the axes of each space group's standard setting. Each crystal was relaxed beforehand in r²SCAN+rVV10 in VASP. The learned potential PET-MAD ranked its faces and endings, and with D3 chose the arrangement, and but for magnetic metals and some other magnets set the film's thinning and inner displacements and each slab's far face, which DFT holds as they are. r²SCAN+rVV10 in our DFT code (PAW, 480 eV, dipole correction) relaxed up to 6 Å on each side of the interface, and the same atoms of each slab alone, for up to three pairs of endings. The values are those of the pair with the highest work of separation less the cost of its two cuts, which is the potential's less what the bare slabs gain in DFT.", "check_against_measurements": {"summary": "The works were compared with published values for 30 pairs. The 6 pairs of solid elements, whose values rest on estimated surface energies, were 0.27 J/m² off (root mean square), but the 24 of a metal on a carbide, nitride or boride, mostly measured as liquid drops and then raised by 28% (the median by which the solid metals' calculated surface energies exceed their liquids' measured surface tensions), were 1.3 J/m² too high on average, and their differences hardly beat predicting none (1.15 against 1.26 J/m²). The work functions of 41 faces, nearly all of elements, were 0.31 eV off, and 0.11 eV too low on average. Works between other compounds, and the distance, are unchecked. About a fifth of the library was added after this comparison: most of its magnets, ordered alloys and semimetals, every crystal of over 24 atoms, and those with Pr, Nd or a noble gas.", "properties": {"work of separation": {"bar": "missed, with an error in a change of 1.18 J/m², against a bar of 0.45 and 1.44 for predicting no change", "least_change_taken_as_resolved": "1.45 J/m²"}, "contact potential": {"bar": "missed, with an error in a change of 0.41 eV, against a bar of 0.30 and 0.82 for predicting no change", "least_change_taken_as_resolved": "0.45 eV"}}}, "warnings": ["Nothing tests how far the two crystals would react in time, or whether this interface could be grown. Other faces, endings or oxygen contents can give very different values."], "caution": "Some of these results are doubtful; see the notes after them.", "substrate": {"formula": "ZrSi2", "space_group": "Cmcm", "lattice_lengths_A": [3.682, 14.811, 3.664], "face": "(021)", "cells_in_the_ending": 1, "outer_planes_before_relaxing": "Si, Si at 0.3 Å, Zr₂ at 1.2 Å, Si at 2.0 Å", "on_the_relaxed_bare_face": "each element's outermost atom lies at a depth of 0.0 Å for Si and 1.1 Å for Zr", "bare_work_function_eV": 4.89}, "film": {"formula": "Ta2Ni", "space_group": "I4/mcm", "lattice_lengths_A": [6.167, 6.167, 4.831], "face": "(101)", "cells_in_the_ending": 1, "outer_planes_before_relaxing": "Ta, Ni at 0.3 Å, Ta at 0.7 Å, Ta at 1.9 Å", "on_the_relaxed_bare_face": "each element's outermost atom lies at a depth of 0.0 Å for Ta and 0.1 Å for Ni", "note": "The lattice lengths are the unstrained crystal's, and the bare levels the strained film's.", "bare_work_function_eV": 4.41}, "fit": "5 cells of Ta₂Ni(101) on 4 of ZrSi₂(021), with [13-1] along [31-2], in 121.7 Å² and 201 atoms; the film is strained by +1.8% and −1.1% in the plane and −0.1% along its normal", "values": {"work_of_separation_J_per_m2": 4.15, "shortest_distance_across_A": 2.14, "contact_potential_eV": -0.48}, "standard_errors": {}, "definitions": {"work_of_separation_J_per_m2": "The energy to part the interface into two relaxed slabs, with the film still strained.", "shortest_distance_across_A": "The shortest distance between an atom of the substrate and one of the film.", "contact_potential_eV": "The film's work function less the substrate's, on the bare faces that join."}, "search": ["the learned potential PET-MAD, with D3's dispersion, relaxed 48 placings of 3 pairs of endings, and has a work of separation of 4.48 J/m² for this one", "ZrSi₂ ends, before relaxing and in one cell of its face, in Si, Si at 0.3 Å, Zr₂ at 1.2 Å, Si at 2.0 Å", "Ta₂Ni ends, before relaxing and in one cell of its face, in Ta, Ni at 0.3 Å, Ta at 0.7 Å, Ta at 1.9 Å"], "other_endings": ["in the same DFT with Ta₂Ni ending in Ni, Ta at 0.3 Å, Ta at 1.6 Å, Ni at 1.9 Å, which ranks 0.30 J/m² behind: contact potential −0.92 eV and work of separation 4.09 J/m², with a bare work function of 3.96 eV for Ta₂Ni and Ni–Si nearest across (its joined cell's furthest atom, of Si, moved 2.43 Å; less sure, for a rearranged joined cell)", "in the same DFT with Ta₂Ni ending in Ta, Ta at 1.2 Å, Ni at 1.6 Å, Ta at 1.9 Å, which ranks 0.64 J/m² behind: contact potential −1.45 eV and work of separation 3.74 J/m², with a bare work function of 3.44 eV for Ta₂Ni and Ni–Si nearest across (its joined cell's furthest atom, of Ta, moved 1.78 Å; less sure, for a rearranged joined cell)"], "bonding": "shortest distance across 2.14 Å (Ni–Si, the film's atom first); contacts within 1.17 times their covalent radii and 0.7 Å of both atoms' shortest: Ni–Si 6.6 per nm² at 2.14–2.59 Å, Ta–Si 20.5 per nm² at 2.53–3.02 Å, Ni–Zr 2.5 per nm² at 2.63–2.91 Å, Ta–Zr 4.9 per nm² at 2.84–3.46 Å", "structure": {"cell_A": [[5.523, 8.262, 0.0], [-9.205, 8.262, 0.0], [0.0, 0.0, 38.4]], "symbols": "Si Si Zr Zr Si Si Si Si Zr Zr Si Si Si Si Zr Zr Si Si Si Si Zr Zr Si Si Si Si Zr Zr Si Si Si Si Zr Zr Si Si Si Si Zr Zr Si Si Si Si Zr Zr Si Si Si Si Zr Zr Si Si Si Si Zr Zr Si Si Si Si Zr Zr Si Si Si Si Zr Zr Si Si Si Si Zr Zr Si Si Si Si Zr Zr Si Si Si Si Zr Zr Si Si Si Si Zr Zr Si Si Ta Ni Ta Ta Ni Ta Ta Ni Ta Ta Ni Ta Ta Ni Ta Ta Ni Ta Ta Ni Ta Ta Ni Ta Ta Ni Ta Ta Ni Ta Ta Ni Ta Ta Ni Ta Ta Ni Ta Ta Ni Ta Ta Ni Ta Ta Ni Ta Ta Ni Ta Ta Ni Ta Ta Ni Ta Ta Ni Ta Ta Ni Ta Ta Ni Ta Ta Ni Ta Ta Ni Ta Ta Ni Ta Ta Ni Ta Ta Ni Ta Ta Ni Ta Ta Ni Ta Ta Ni Ta Ta Ni Ta Ta Ni Ta Ta Ni Ta Ta Ni Ta Ta Ni Ta", "substrate_atoms": 96, "positions_from_the_learned_potential_A": [[-3.68, 13.19, 6.58], [-3.68, 9.34, 7.05], [-7.36, 6.7, 7.66], [-1.84, 11.4, 7.82], [-1.84, 8.65, 8.52], [-3.68, 13.38, 8.9], [-3.68, 11.18, 9.83], [-7.36, 7.77, 10.26], [-1.84, 13.32, 10.92], [-1.84, 9.7, 11.18], [-3.68, 15.24, 11.85], [-3.68, 11.8, 12.2], [-3.68, 9.6, 13.15], [-1.84, 14.42, 13.5], [-1.86, 11.7, 14.19], [-3.62, 16.35, 14.47], [-3.63, 13.63, 15.23], [-3.66, 10.18, 15.5], [-7.26, 8.23, 16.87], [-1.84, 12.77, 16.91], [-1.91, 10.03, 17.57], [-3.66, 14.83, 17.78], [-3.8, 12.29, 19.14], [-3.95, 7.76, 19.26], [0.0, 13.19, 6.58], [0.0, 9.34, 7.05], [-3.68, 6.7, 7.66], [1.84, 11.4, 7.82], [1.84, 8.65, 8.52], [-5.52, 5.12, 8.9], [-0.0, 11.18, 9.83], [-3.68, 7.77, 10.26], [-3.68, 5.05, 10.92], [1.84, 9.7, 11.18], [-5.52, 6.97, 11.85], [0.0, 11.8, 12.2], [-0.0, 9.6, 13.15], [-3.68, 6.16, 13.5], [-3.7, 3.4, 14.14], [-5.53, 8.07, 14.5], [-5.58, 5.31, 15.14], [-0.08, 10.25, 15.51], [-3.72, 8.08, 16.55], [-3.69, 4.52, 16.68], [1.91, 9.95, 17.24], [-5.54, 6.37, 17.65], [1.01, 10.96, 19.44], [-0.02, 8.41, 18.59], [1.84, 4.93, 6.58], [-7.36, 9.34, 7.05], [3.68, 6.7, 7.66], [-5.52, 11.4, 7.82], [-5.52, 8.65, 8.52], [1.84, 5.12, 8.9], [1.84, 2.92, 9.83], [3.68, 7.77, 10.26], [-5.52, 13.32, 10.92], [-5.52, 9.7, 11.18], [1.84, 6.97, 11.85], [1.84, 3.53, 12.2], [-7.36, 9.6, 13.15], [3.68, 6.16, 13.5], [-5.49, 11.71, 14.2], [1.83, 8.08, 14.4], [1.88, 5.36, 15.11], [-7.28, 10.16, 15.51], [3.69, 7.93, 16.34], [-5.52, 12.89, 16.85], [-5.34, 10.14, 17.55], [1.67, 6.48, 17.61], [1.94, 3.77, 18.34], [0.28, 0.67, 19.59], [-1.84, 4.93, 6.58], [3.68, 9.34, 7.05], [0.0, 6.7, 7.66], [-0.0, 3.14, 7.82], [0.0, 0.39, 8.52], [-1.84, 5.12, 8.9], [-1.84, 2.92, 9.83], [0.0, 7.77, 10.26], [0.0, 5.05, 10.92], [-0.0, 1.44, 11.18], [-1.84, 6.97, 11.85], [-1.84, 3.53, 12.2], [3.68, 9.6, 13.15], [-0.0, 6.16, 13.5], [0.03, 3.43, 14.17], [-1.89, 8.09, 14.43], [-1.88, 5.33, 15.08], [-1.81, 1.91, 15.41], [-0.06, 8.01, 16.31], [-0.04, 4.57, 16.71], [-0.02, 1.91, 17.36], [-1.91, 6.46, 17.57], [-1.92, 3.85, 18.19], [3.43, 8.23, 18.63], [-3.99, 10.92, 31.82], [-1.41, 10.66, 31.69], [-1.91, 13.21, 31.2], [-4.39, 13.47, 30.13], [-0.5, 9.41, 29.77], [-2.65, 10.87, 29.47], [-1.91, 13.23, 28.23], [-4.07, 14.75, 27.9], [-0.19, 10.69, 27.53], [-2.7, 10.93, 26.36], [-3.23, 13.48, 26.01], [-0.62, 13.32, 25.67], [-0.23, 10.73, 24.46], [-2.39, 12.2, 24.11], [-2.91, 14.71, 23.77], [-0.64, 13.34, 22.53], [-1.55, 10.99, 22.15], [-3.76, 12.41, 21.9], [-2.84, 14.69, 20.72], [-0.73, 9.76, 20.26], [-1.25, 12.31, 19.82], [-3.62, 15.88, 31.82], [-6.56, 7.36, 31.69], [-7.06, 9.91, 31.2], [-0.34, 1.9, 30.13], [-5.66, 6.11, 29.77], [-7.8, 7.57, 29.47], [-7.06, 9.93, 28.23], [-0.02, 3.18, 27.9], [-5.34, 7.38, 27.53], [-7.85, 7.62, 26.36], [0.82, 1.91, 26.01], [-5.78, 10.01, 25.67], [-5.37, 7.41, 24.47], [-7.51, 8.89, 24.16], [1.12, 3.18, 23.75], [-5.82, 10.06, 22.5], [-6.67, 7.62, 22.2], [0.34, 0.83, 22.11], [1.02, 3.09, 20.71], [-5.73, 6.36, 20.27], [-6.41, 8.74, 19.93], [0.43, 4.31, 31.82], [-6.19, 12.32, 31.69], [2.51, 6.6, 31.2], [0.03, 6.86, 30.13], [-5.29, 11.06, 29.77], [1.77, 4.26, 29.47], [2.51, 6.62, 28.23], [0.35, 8.14, 27.9], [-4.97, 12.34, 27.53], [1.72, 4.32, 26.36], [1.19, 6.87, 26.01], [3.79, 6.71, 25.67], [-5.02, 12.36, 24.45], [1.99, 5.58, 24.11], [1.48, 8.14, 23.78], [3.74, 6.66, 22.67], [2.82, 4.31, 22.14], [0.7, 5.84, 21.86], [1.56, 8.19, 20.62], [-5.64, 11.29, 20.13], [3.23, 5.56, 19.97], [0.8, 9.27, 31.82], [3.38, 9.01, 31.69], [-2.64, 3.3, 31.2], [0.4, 11.82, 30.13], [4.28, 7.76, 29.77], [2.14, 9.22, 29.47], [-2.64, 3.32, 28.23], [-4.81, 4.83, 27.9], [4.6, 9.03, 27.53], [2.09, 9.27, 26.36], [-3.97, 3.56, 26.01], [-1.36, 3.4, 25.67], [4.55, 9.05, 24.53], [2.41, 10.56, 24.14], [-3.67, 4.84, 23.76], [-1.38, 3.45, 22.54], [3.25, 9.24, 22.3], [1.1, 10.81, 21.98], [-3.62, 4.94, 20.61], [4.19, 7.82, 20.58], [-1.96, 2.15, 20.09], [-4.36, 5.96, 31.82], [-1.77, 5.71, 31.69], [-2.27, 8.26, 31.2], [-4.76, 8.51, 30.13], [-0.87, 4.45, 29.77], [-3.02, 5.92, 29.47], [-2.28, 8.28, 28.23], [-4.44, 9.79, 27.9], [-0.56, 5.73, 27.53], [-3.06, 5.97, 26.36], [-3.6, 8.52, 26.01], [-0.99, 8.36, 25.67], [-0.6, 5.76, 24.46], [-2.76, 7.26, 24.12], [-3.31, 9.83, 23.74], [-1.01, 8.47, 22.61], [-1.91, 5.97, 22.24], [-4.08, 7.53, 21.96], [-3.35, 9.94, 20.57], [-1.11, 4.77, 20.17], [-1.6, 7.35, 20.25]], "relaxed_positions_A": [[-3.68, 13.19, 6.58], [-3.68, 9.34, 7.05], [-7.36, 6.7, 7.66], [-1.84, 11.4, 7.82], [-1.84, 8.65, 8.52], [-3.68, 13.38, 8.9], [-3.68, 11.18, 9.83], [-7.36, 7.77, 10.26], [-1.84, 13.32, 10.92], [-1.84, 9.7, 11.18], [-3.68, 15.24, 11.85], [-3.68, 11.8, 12.2], [-3.68, 9.6, 13.15], [-1.84, 14.42, 13.5], [-1.86, 11.69, 14.18], [-3.63, 16.35, 14.48], [-3.63, 13.62, 15.24], [-3.67, 10.17, 15.51], [-7.27, 8.19, 16.79], [-1.84, 12.74, 16.92], [-1.91, 10.02, 17.6], [-3.62, 14.83, 17.8], [-3.87, 12.26, 19.15], [-4.01, 7.89, 19.22], [0.0, 13.19, 6.58], [0.0, 9.34, 7.05], [-3.68, 6.7, 7.66], [1.84, 11.4, 7.82], [1.84, 8.65, 8.52], [-5.52, 5.12, 8.9], [-0.0, 11.18, 9.83], [-3.68, 7.77, 10.26], [-3.68, 5.05, 10.92], [1.84, 9.7, 11.18], [-5.52, 6.97, 11.85], [0.0, 11.8, 12.2], [0.0, 9.6, 13.15], [-3.68, 6.16, 13.5], [-3.69, 3.41, 14.15], [-5.52, 8.08, 14.5], [-5.58, 5.32, 15.16], [-0.06, 10.23, 15.5], [-3.73, 8.07, 16.58], [-3.67, 4.51, 16.72], [1.9, 9.96, 17.29], [-5.54, 6.34, 17.7], [0.93, 11.02, 19.45], [-0.04, 8.35, 18.63], [1.84, 4.93, 6.58], [-7.36, 9.34, 7.05], [3.68, 6.7, 7.66], [-5.52, 11.4, 7.82], [-5.52, 8.65, 8.52], [1.84, 5.12, 8.9], [1.84, 2.92, 9.83], [3.68, 7.77, 10.26], [-5.52, 13.32, 10.92], [-5.52, 9.7, 11.18], [1.84, 6.97, 11.85], [1.84, 3.53, 12.2], [-7.36, 9.6, 13.15], [3.68, 6.16, 13.5], [-5.49, 11.7, 14.2], [1.84, 8.08, 14.41], [1.87, 5.35, 15.11], [-7.28, 10.15, 15.51], [3.7, 7.94, 16.39], [-5.47, 12.87, 16.92], [-5.36, 10.12, 17.58], [1.71, 6.49, 17.61], [1.93, 3.79, 18.37], [0.22, 0.67, 19.61], [-1.84, 4.93, 6.58], [3.68, 9.34, 7.05], [0.0, 6.7, 7.66], [-0.0, 3.14, 7.82], [0.0, 0.39, 8.52], [-1.84, 5.12, 8.9], [-1.84, 2.92, 9.83], [0.0, 7.77, 10.26], [0.0, 5.05, 10.92], [-0.0, 1.44, 11.18], [-1.84, 6.97, 11.85], [-1.84, 3.53, 12.2], [3.68, 9.6, 13.15], [0.0, 6.16, 13.5], [0.03, 3.42, 14.17], [-1.88, 8.09, 14.44], [-1.87, 5.33, 15.09], [-1.82, 1.9, 15.42], [-0.05, 8.02, 16.34], [0.0, 4.56, 16.74], [-0.02, 1.88, 17.37], [-1.89, 6.46, 17.59], [-1.84, 3.83, 18.21], [3.47, 8.28, 18.67], [-3.99, 10.89, 31.88], [-1.4, 10.63, 31.75], [-1.9, 13.18, 31.26], [-4.39, 13.44, 30.19], [-0.5, 9.38, 29.83], [-2.65, 10.84, 29.53], [-1.9, 13.2, 28.29], [-4.07, 14.71, 27.96], [-0.19, 10.65, 27.59], [-2.69, 10.89, 26.42], [-3.23, 13.44, 26.07], [-0.62, 13.28, 25.73], [-0.25, 10.71, 24.5], [-2.41, 12.19, 24.15], [-2.92, 14.71, 23.82], [-0.66, 13.33, 22.54], [-1.58, 10.97, 22.19], [-3.77, 12.43, 21.93], [-2.89, 14.7, 20.76], [-0.78, 9.77, 20.28], [-1.33, 12.33, 19.87], [-3.62, 15.84, 31.88], [-6.56, 7.32, 31.75], [-7.06, 9.88, 31.26], [-0.34, 1.87, 30.19], [-5.66, 6.07, 29.83], [-7.8, 7.53, 29.53], [-7.06, 9.89, 28.29], [-0.02, 3.14, 27.96], [-5.34, 7.35, 27.59], [-7.85, 7.59, 26.42], [0.82, 1.88, 26.07], [-5.78, 9.98, 25.73], [-5.39, 7.39, 24.52], [-7.52, 8.87, 24.21], [1.1, 3.17, 23.79], [-5.83, 10.06, 22.53], [-6.71, 7.63, 22.26], [0.33, 0.84, 22.14], [0.95, 3.12, 20.71], [-5.8, 6.37, 20.32], [-6.46, 8.75, 19.98], [0.43, 4.28, 31.88], [-6.19, 12.28, 31.75], [2.52, 6.57, 31.26], [0.03, 6.83, 30.19], [-5.29, 11.03, 29.83], [1.77, 4.23, 29.53], [2.51, 6.59, 28.29], [0.35, 8.1, 27.96], [-4.97, 12.3, 27.59], [1.72, 4.28, 26.42], [1.19, 6.83, 26.07], [3.8, 6.67, 25.73], [-5.05, 12.34, 24.5], [1.97, 5.56, 24.17], [1.46, 8.13, 23.83], [3.71, 6.67, 22.73], [2.8, 4.32, 22.2], [0.66, 5.85, 21.91], [1.52, 8.2, 20.67], [-5.7, 11.29, 20.2], [3.15, 5.59, 20.06], [0.8, 9.23, 31.88], [3.38, 8.98, 31.75], [-2.64, 3.27, 31.26], [0.4, 11.78, 30.19], [4.28, 7.72, 29.83], [2.14, 9.19, 29.53], [-2.64, 3.28, 28.29], [-4.81, 4.8, 27.96], [4.6, 9.0, 27.59], [2.09, 9.24, 26.42], [-3.96, 3.53, 26.07], [-1.36, 3.37, 25.73], [4.53, 9.04, 24.58], [2.38, 10.54, 24.19], [-3.7, 4.84, 23.8], [-1.41, 3.45, 22.59], [3.22, 9.26, 22.35], [1.06, 10.8, 22.0], [-3.69, 4.95, 20.68], [4.15, 7.82, 20.64], [-2.02, 2.18, 20.16], [-4.36, 5.93, 31.88], [-1.77, 5.67, 31.75], [-2.27, 8.22, 31.26], [-4.75, 8.48, 30.19], [-0.87, 4.42, 29.83], [-3.02, 5.88, 29.53], [-2.27, 8.24, 28.29], [-4.44, 9.75, 27.96], [-0.55, 5.69, 27.59], [-3.06, 5.94, 26.42], [-3.6, 8.49, 26.07], [-0.99, 8.33, 25.73], [-0.62, 5.75, 24.51], [-2.78, 7.25, 24.16], [-3.33, 9.81, 23.78], [-1.02, 8.47, 22.64], [-1.93, 5.97, 22.3], [-4.11, 7.53, 21.97], [-3.4, 9.97, 20.61], [-1.2, 4.81, 20.21], [-1.69, 7.37, 20.27]], "largest_force_eV_per_A": 0.029}, "notes_on_the_results": {"warnings": ["The joined cell has rearranged, moving an atom of Si in ZrSi₂ by 1.9 Å, and another search could end elsewhere."]}, "run_times": ["structure search with the learned potential PET-MAD and D3 (201 atoms): 362 s on 16 vCPUs (AMD EPYC).", "r²SCAN+rVV10 relaxation of a slab in our DFT code, 7 runs (96 to 201 atoms): 60 to 1,691 s each on 16 vCPUs (AMD EPYC, Intel Xeon).", "r²SCAN+rVV10 single point of a slab in our DFT code, 3 runs (201 atoms): 382 to 628 s each on 60 vCPUs (Intel Xeon).", "r²SCAN+rVV10 single point of a slab in our DFT code, 4 runs (96 to 105 atoms): 45 to 749 s each on 16 vCPUs (AMD EPYC, Intel Xeon)."]}